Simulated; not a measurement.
{"material": "amorphous SiO₂/largely crystalline HfO₂ with an oxide layer of 50% Ge and 50% Li, at 3.6×10¹⁴ cations/cm²", "family": "thinner and thicker dipole layers between amorphous silica and largely crystalline hafnia", "design": {"dopant": "Li", "codopant": "Ge", "share": 50, "cations": 4}, "added_cations_1e14_per_cm2": {"Ge": 1.81, "Li": 1.81}, "method": "Learned potentials made this structure. NEP89 quenched the two films, and PET-MAD relaxed them, and then, with every mass set to 25 u, melted the middle of the stack at 5000 K, held it at 3200 K for 4.5 ps, cooled it to 1400 K in 9 ps and then to 100 K, and relaxed it. r²SCAN at 500 eV (PAW, Γ point, dipole correction) then relaxed it for up to 12 steps, towards 0.12 eV/Å. Atoms tagged 0 stayed where the potentials put them, and those tagged 2 moved as one body. The undoped stacks' and crystalline oxides' values were calculated beforehand in the DFT code, with the same PAW files. A threshold shift is the vacuum step of a blank, which is the same stack with a layer of HfO₂, less this stack's. The blank's layer has as many cations as this one. What HSE06 adds to the blank is taken from a blank with eight. No cell was tested for whether bonds still join the silica to the hafnia.", "check_against_measurements": "At this dose the method failed its check. With La, Al and Y, mean shifts from the blank were 0.165 V off, where predicting no shift gives 0.166, though the three came out in the measured order. From the stack with no layer, which wasn't the check's zero, they were 0.05 V off. The measured values were interpolated or scaled from other doses, and the other elements and quantities are unchecked at this one. No measured shift was compared for Ge. No measured shift was compared for Li.", "limits": "There is no silicon channel, gate metal or fixed charge, and the layer was put at the interface by hand. The potentials have no explicit long-range electrostatics. PET-MAD's energies favour large dipoles more than r²SCAN's do, so it probably exaggerates differences between layers. The slab's free faces can set its gap. The melt's height is fixed by an assumed volume for each oxide, which the added thickness mostly repeats.", "note": "This is one small glass. Its step scatters from glass to glass by 0.6 to 1.2 V, depending on the layer, so only the mean of many is a prediction. A state's shares are as the DFT code divides it among the atoms, and another division would give other shares.", "zero_of_the_shifts": "The blank only adds HfO₂ to HfO₂, which should shift nothing, yet its vacuum step lies 0.21 ± 0.05 V from that of the stack with no layer, for an unknown cause. So the zero of these shifts is unsure by about that much, and those from the blank were mostly more negative than the measured ones.", "threshold_shift_of_all_cells_V": {"mean": -0.476, "standard_error": 0.076, "cells": 126, "mean_from_the_stack_with_no_layer": -0.257}, "r2SCAN": {"vacuum_step_hafnia_less_silica_eV": 0.181, "slab_gap_eV": 3.688, "highest_filled_state_shares": {"Si": 0.0, "O": 0.94, "Hf": 0.06, "Ge": 0.0, "Li": 0.0}, "lowest_empty_state_shares": {"Si": 0.21, "O": 0.68, "Hf": 0.05, "Ge": 0.03, "Li": 0.03}, "threshold_shift_V": -1.441, "largest_force_left_eV_per_angstrom": 0.084, "dopants": {"Ge": {"effective_coordination_number": 3.97, "oxygen_bond_angstrom": 1.76, "share_of_its_oxygens_on_Si": 0.0, "share_of_its_oxygens_on_Hf": 1.0}, "Li": {"effective_coordination_number": 2.23, "oxygen_bond_angstrom": 1.875, "share_of_its_oxygens_on_Si": 0.17, "share_of_its_oxygens_on_Hf": 0.83}}, "Si_O_Si_bridges": 47, "oxygens_on_one_Si": 2, "O_O_bonds": 0}, "structure_from_the_learned_potentials": {"cell_angstrom": [10.5, 10.5, 28.0], "elements": "Si O Si O O O O O O Si O O O O Si Si O Si O Si O O O O Si O Si Si O O Si O O Si Si Si O O O Si O Si O O O Si Si Si Si O O O O O O O O O O O Si Si O O Si O O Si O O O O O O O Hf Hf O O Hf O O O Hf O O Hf O Hf O O Hf O Hf O O Hf Hf O O Hf O O Hf O O O O Hf Hf Hf O O O O O Hf O Hf O O O O O O O O Hf Hf O O O Hf Hf Hf O O O O O O Hf Hf O Ge Li Ge O O O O O Li", "tags": "000101000011010100011110011110011111011001010010000110010001110111100011112121111121212121212111112212112121222211122122222112111221221212221222111111111", "positions_angstrom": [[9.522, 5.212, 6.678], [1.116, 10.161, 7.888], [8.882, 2.516, 6.671], [1.614, 10.085, 11.87], [2.77, 6.05, 5.845], [7.98, 2.855, 12.718], [8.828, 3.955, 5.894], [6.67, 3.954, 9.244], [2.35, 8.626, 5.963], [1.227, 9.735, 6.299], [0.384, 7.944, 12.676], [9.087, 6.561, 13.612], [7.623, 1.512, 6.404], [4.613, 8.302, 10.313], [9.323, 7.994, 6.618], [3.338, 4.445, 9.426], [2.025, 3.406, 5.583], [4.542, 7.228, 9.128], [2.175, 1.933, 7.634], [2.88, 0.496, 11.317], [8.771, 1.418, 10.696], [0.795, 1.826, 9.798], [2.527, 1.999, 11.792], [5.944, 7.46, 8.31], [6.15, 8.318, 6.93], [4.208, 10.327, 11.927], [9.341, 7.411, 12.304], [10.188, 8.058, 9.688], [2.893, 0.361, 9.706], [8.635, 5.38, 8.045], [1.447, 2.0, 6.176], [7.125, 9.851, 10.635], [6.028, 2.148, 11.194], [7.131, 9.535, 12.216], [9.035, 2.824, 11.493], [1.361, 2.82, 10.976], [1.71, 0.561, 5.456], [4.229, 3.134, 9.683], [5.906, 8.493, 12.59], [3.375, 7.465, 6.414], [9.518, 6.581, 5.835], [6.586, 1.959, 12.725], [7.717, 8.217, 6.51], [4.194, 5.778, 9.805], [3.365, 7.484, 8.039], [2.111, 4.739, 6.559], [1.604, 8.438, 11.749], [8.258, 4.146, 9.021], [6.875, 0.624, 7.57], [3.033, 4.495, 7.855], [9.944, 7.774, 8.124], [3.144, 0.991, 16.536], [0.094, 2.914, 12.0], [5.924, 9.937, 7.022], [8.842, 2.826, 8.269], [9.763, 9.572, 10.098], [4.935, 7.755, 5.958], [0.576, 4.932, 7.058], [10.242, 9.147, 5.929], [1.245, 7.968, 10.228], [8.454, 0.008, 9.97], [5.762, 2.671, 9.685], [5.98, 1.523, 8.562], [9.357, 7.05, 10.708], [4.453, 8.705, 11.854], [8.909, 4.106, 10.502], [8.51, 8.793, 12.493], [1.67, 0.915, 8.786], [10.326, 1.927, 6.299], [8.086, 10.448, 8.415], [1.992, 4.185, 10.355], [3.318, 6.297, 16.908], [1.43, 9.03, 18.502], [4.496, 7.147, 14.531], [1.424, 4.651, 22.54], [10.206, 7.815, 14.993], [8.429, 6.096, 21.01], [9.634, 6.401, 16.632], [4.702, 8.8, 18.745], [10.183, 7.674, 18.432], [8.369, 1.294, 18.808], [10.209, 8.833, 16.782], [6.672, 2.26, 20.534], [8.337, 10.031, 16.88], [1.418, 2.207, 22.477], [6.445, 9.221, 16.959], [3.173, 3.503, 22.116], [1.312, 6.426, 18.848], [6.674, 3.51, 22.12], [10.08, 3.956, 17.718], [4.927, 9.901, 22.536], [1.466, 10.183, 16.703], [10.171, 7.503, 20.519], [6.153, 8.207, 15.263], [5.038, 1.059, 18.852], [7.096, 0.426, 12.991], [5.15, 1.16, 15.573], [3.421, 2.227, 18.292], [6.677, 10.23, 20.723], [8.43, 9.908, 22.534], [6.514, 2.335, 18.314], [3.177, 4.974, 20.724], [8.372, 8.831, 18.519], [6.378, 7.838, 18.442], [10.174, 10.229, 20.713], [6.974, 1.152, 16.536], [3.172, 2.253, 20.529], [2.902, 3.971, 17.62], [4.927, 0.844, 21.014], [10.177, 8.757, 22.102], [1.425, 0.841, 21.002], [10.166, 2.257, 20.523], [5.055, 3.65, 19.006], [0.828, 9.634, 14.82], [8.521, 6.231, 18.882], [8.425, 2.215, 22.486], [4.927, 6.092, 21.013], [5.149, 9.849, 14.835], [3.179, 8.755, 22.107], [6.687, 7.508, 20.528], [3.181, 7.501, 20.524], [3.179, 10.226, 20.716], [4.921, 4.653, 22.544], [3.058, 7.973, 12.294], [5.534, 2.23, 13.892], [1.427, 7.46, 22.472], [1.505, 1.337, 18.73], [3.078, 7.774, 18.435], [10.174, 2.099, 18.365], [8.437, 7.464, 22.485], [6.676, 4.98, 20.731], [5.06, 2.862, 16.74], [8.425, 0.848, 21.008], [1.426, 6.087, 21.006], [4.81, 4.882, 17.451], [4.92, 2.21, 22.49], [7.297, 4.161, 17.436], [4.932, 7.461, 22.483], [8.426, 4.658, 22.541], [10.176, 4.974, 20.72], [6.16, 6.683, 16.72], [6.682, 8.758, 22.112], [10.173, 3.504, 22.112], [1.428, 9.901, 22.527], [3.04, 7.254, 15.43], [0.652, 0.239, 13.44], [8.75, 5.114, 17.515], [1.445, 6.794, 14.944], [8.199, 8.798, 15.188], [10.124, 0.864, 16.8], [2.897, 8.709, 16.442], [4.915, 6.284, 18.938], [1.505, 5.122, 17.459]]}, "structure_after_r2SCAN": {"cell_angstrom": [10.5, 10.5, 28.0], "elements": "Si O Si O O O O O O Si O O O O Si Si O Si O Si O O O O Si O Si Si O O Si O O Si Si Si O O O Si O Si O O O Si Si Si Si O O O O O O O O O O O Si Si O O Si O O Si O O O O O O O Hf Hf O O Hf O O O Hf O O Hf O Hf O O Hf O Hf O O Hf Hf O O Hf O O Hf O O O O Hf Hf Hf O O O O O Hf O Hf O O O O O O O O Hf Hf O O O Hf Hf Hf O O O O O O Hf Hf O Ge Li Ge O O O O O Li", "tags": "000101000011010100011110011110011111011001010010000110010001110111100011112121111121212121212111112212112121222211122122222112111221221212221222111111111", "positions_angstrom": [[9.522, 5.212, 6.678], [1.116, 10.161, 7.888], [8.882, 2.516, 6.671], [1.622, 10.032, 11.897], [2.77, 6.05, 5.845], [7.976, 2.836, 12.728], [8.828, 3.955, 5.894], [6.67, 3.954, 9.244], [2.35, 8.626, 5.963], [1.227, 9.735, 6.299], [0.436, 7.864, 12.665], [9.097, 6.486, 13.587], [7.623, 1.512, 6.404], [4.614, 8.318, 10.291], [9.323, 7.994, 6.618], [3.345, 4.437, 9.43], [2.025, 3.406, 5.583], [4.542, 7.228, 9.128], [2.175, 1.933, 7.634], [2.864, 0.467, 11.335], [8.766, 1.423, 10.68], [0.796, 1.834, 9.786], [2.514, 1.974, 11.793], [5.944, 7.46, 8.31], [6.15, 8.318, 6.93], [4.206, 10.31, 11.929], [9.382, 7.382, 12.322], [10.204, 8.064, 9.693], [2.873, 0.345, 9.719], [8.635, 5.38, 8.045], [1.447, 2.0, 6.176], [7.19, 9.781, 10.649], [6.03, 2.134, 11.21], [7.177, 9.482, 12.239], [9.026, 2.821, 11.5], [1.36, 2.811, 10.983], [1.71, 0.561, 5.456], [4.24, 3.131, 9.677], [5.93, 8.456, 12.561], [3.375, 7.465, 6.414], [9.518, 6.581, 5.835], [6.592, 1.918, 12.751], [7.717, 8.217, 6.51], [4.196, 5.778, 9.796], [3.365, 7.484, 8.039], [2.111, 4.739, 6.559], [1.638, 8.382, 11.742], [8.258, 4.146, 9.021], [6.875, 0.624, 7.57], [3.033, 4.495, 7.855], [9.944, 7.774, 8.124], [3.091, 0.823, 16.613], [0.087, 2.931, 11.984], [5.924, 9.937, 7.022], [8.842, 2.826, 8.269], [9.81, 9.595, 10.073], [4.935, 7.755, 5.958], [0.576, 4.932, 7.058], [10.242, 9.147, 5.929], [1.267, 7.949, 10.207], [8.476, -0.002, 9.974], [5.771, 2.663, 9.703], [5.98, 1.523, 8.562], [9.358, 7.072, 10.708], [4.478, 8.693, 11.85], [8.897, 4.103, 10.502], [8.576, 8.781, 12.55], [1.67, 0.915, 8.786], [10.326, 1.927, 6.299], [8.086, 10.448, 8.415], [2.005, 4.174, 10.359], [3.267, 6.123, 16.974], [1.365, 8.842, 18.616], [4.438, 7.067, 14.59], [1.353, 4.439, 22.646], [10.145, 7.664, 15.106], [8.358, 5.884, 21.116], [9.558, 6.22, 16.72], [4.634, 8.59, 18.845], [10.123, 7.483, 18.546], [8.303, 1.079, 18.897], [10.14, 8.657, 16.896], [6.601, 2.048, 20.64], [8.278, 9.862, 17.019], [1.346, 1.996, 22.583], [6.386, 9.042, 17.086], [3.101, 3.291, 22.222], [1.25, 6.228, 18.933], [6.603, 3.298, 22.226], [10.015, 3.764, 17.817], [4.856, 9.69, 22.642], [1.412, 10.017, 16.836], [10.1, 7.291, 20.625], [6.105, 8.066, 15.397], [4.968, 0.865, 18.94], [7.137, 0.393, 12.972], [5.106, 1.046, 15.631], [3.351, 2.043, 18.4], [6.606, 10.018, 20.829], [8.358, 9.696, 22.64], [6.444, 2.135, 18.426], [3.106, 4.762, 20.83], [8.313, 8.634, 18.637], [6.312, 7.639, 18.558], [10.102, 10.017, 20.819], [6.897, 0.969, 16.627], [3.1, 2.041, 20.634], [2.837, 3.783, 17.714], [4.856, 0.633, 21.12], [10.106, 8.545, 22.208], [1.353, 0.63, 21.108], [10.094, 2.045, 20.628], [4.977, 3.443, 19.108], [0.757, 9.455, 14.932], [8.464, 6.026, 18.984], [8.354, 2.003, 22.592], [4.856, 5.881, 21.119], [5.177, 9.744, 14.886], [3.107, 8.544, 22.212], [6.616, 7.296, 20.634], [3.109, 7.29, 20.63], [3.108, 10.014, 20.822], [4.85, 4.442, 22.65], [3.098, 7.928, 12.27], [5.551, 2.138, 13.938], [1.355, 7.248, 22.578], [1.434, 1.141, 18.807], [3.009, 7.574, 18.539], [10.102, 1.914, 18.472], [8.365, 7.252, 22.591], [6.605, 4.769, 20.837], [5.013, 2.703, 16.829], [8.354, 0.637, 21.114], [1.355, 5.876, 21.112], [4.74, 4.694, 17.558], [4.848, 1.999, 22.596], [7.239, 3.967, 17.557], [4.861, 7.249, 22.589], [8.355, 4.446, 22.647], [10.104, 4.763, 20.826], [6.106, 6.5, 16.819], [6.611, 8.546, 22.218], [10.101, 3.292, 22.218], [1.356, 9.69, 22.633], [2.989, 7.1, 15.513], [0.571, -0.012, 13.512], [8.686, 4.926, 17.608], [1.39, 6.652, 15.016], [8.134, 8.645, 15.281], [10.058, 0.688, 16.906], [2.826, 8.541, 16.544], [4.847, 6.08, 19.04], [1.426, 4.919, 17.54]]}, "run_times": ["melt and quench of 2 cells with the learned potential PET-MAD, 64 runs (153 atoms): 1,897 to 5,195 s each on 4 vCPUs (AMD EPYC, Intel Xeon).", "r²SCAN relaxation, 127 runs (153 atoms): 91 to 842 s each on 16 vCPUs (AMD EPYC, Intel Xeon).", "HSE06 single point, 4 runs (153 atoms): 380 to 517 s each on 16 vCPUs (AMD EPYC)."]}